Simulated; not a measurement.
{"formula": "BaCrRuP2", "space_group": "I-4m2", "property": "magnetic moments under pressure", "method": {"name": "r²SCAN, from cells of slightly less and more volume with the shape and atoms relaxed, at 0 K", "program": "dft", "known_error": "In our tests of r²SCAN on three strongly magnetic metals, the net moment's fall with pressure was within 12% of the measured one in two of them, but three times too small in YFe₂, and in 29 crystals whose d ln m/d ln V was 1 or more, another meta-GGA found no magnetic order in half, and typically differed by a factor of two in the rest."}, "notes": ["The remaining notes are on the crystal's structure and ground state.", "r²SCAN puts the magnetic metals Cr, Fe and Co too low in energy beside many of their compounds, so one that has been made can seem unstable, most of all where that element is among its competing phases.", "r²SCAN can give a metal moments that are too large, or that the real one lacks, and can choose the wrong order."], "values": {"log_moment_slope_with_log_volume": 0.61, "hydrostatic_bulk_modulus_GPa": 80.5}, "structure": {"cell": {"a": 4.003, "c": 12.524}, "sites": [["Ba", "2a", 0, 0, 0], ["Cr", "2c", 0, 0.5, 0.25], ["Ru", "2d", 0, 0.5, 0.75], ["P", "4e", 0, 0, 0.3467]], "relaxed_in": "r²SCAN", "starting_structure": "a calculated one from the Alexandria database"}, "ground_state": {"method": "r²SCAN", "program": "dft", "energy_above_hull_meV_per_atom": 19, "magnetic_order": "antiferromagnetic"}, "notes_on_the_results": {"notes": ["With 2% less and more volume (steps of 0.02 in ln V), and the shape and atoms relaxed, in the same magnetic order, the pressure changes by +1.68 and −1.54 GPa, which is a bulk modulus of 80.5 GPa. Each 1% of volume changes a by 0.26% and c by 0.48%.", "The integral of the spin density's size, which is 0.72 μB per atom, changes by −1.21% when squeezed and by +1.22% when stretched, so d ln m/d ln V is 0.61."]}, "run_times": {"this_property": ["r²SCAN relaxation in a fixed cell, 5 runs (10 atoms, 432 k-points, spin-polarised): from 16 s (3 steps) to 31 s (2 steps) on 16 vCPUs, summing to 1.7 min."]}}